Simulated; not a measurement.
{"formula": "AlN", "space_group": "P6_3mc", "property": "the gap and the moments in HISS, a hybrid with two range separations", "method": {"name": "a middle-range hybrid, starting from the crystal as relaxed in r²SCAN", "program": "dft", "run_in": "HISS", "in_general": "HISS has exact exchange only at middle range (Lucero et al., 2012). Spin–orbit coupling and zero-point motion are left out. Allowing for those, in our tests it usually beat HSE06 in main-group semiconductors above 1.5 eV (tetrahedral ones mostly within 0.3), copper and silver halides, and wide-gap ionic crystals, though there it stays too narrow. Narrower gaps were too wide, and transition-metal oxides' by up to 3 eV. The DFT code gives the levels and the moments, and our own scripts find the band edges among them.", "caveats": ["The authors of HISS fitted its three parameters partly to the band gaps of a small set of solids, and this crystal may have been among them."]}, "notes": ["The DFT code calculated the crystal as relaxed in r²SCAN, with no atom moved, in HISS, which has exact exchange only at middle range, on PBE: at most 36%, where two electrons are 0.8 Å apart, and none where they meet or are far apart."], "structure": {"cell": {"a": 3.107, "c": 4.978}, "sites": [["Al", "2b", "1/3", "2/3", 0], ["N", "2b", "1/3", "2/3", 0.3816]], "relaxed_in": "r²SCAN", "starting_structure": "a measured one from the Crystallography Open Database"}, "values": {"band_gap_by_HISS_in_eV": 6.62, "excess_of_the_least_direct_gap_over_the_band_gap_by_HISS_in_eV": 0}, "notes_on_the_results": {"notes": ["Band gap (HISS): 6.62 eV, direct, at Γ. r²SCAN's own gap is 4.88 eV, and direct."]}, "run_times": {"this_calculation": ["HISS single point (4 atoms, 144 k-points): 2 s on 16 vCPUs (Intel Xeon)."]}}